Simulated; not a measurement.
{"material": "amorphous Hf₅₃Si₂₄Al₂₃ oxide", "nominal_atomic_percent": {"Al": 7.97, "Hf": 18.37, "O": 65.34, "Si": 8.32}, "how_its_cells_were_made": "The learned potential PET-MAD-S 1.6 cooled 6 melts of about 99 atoms (starting temperature 4300 to 4500 K) at 95 to 99 K/ps, with its pressure corrected to DFT's, to 45% of their starting temperature, and then to 300 K in a few ps. VASP, in r²SCAN+rVV10 without spin, then relaxed each glass's atoms and volume at 0 K. Springs kept the hot anions from pairing. So fast a quench leaves more disorder than a real glass has, and the composition may really crystallise or unmix.", "cell": "Number 3 of 6. One cell's values scatter about the glass's.", "atoms_in_the_cell": {"Al": 8, "Hf": 18, "O": 64, "Si": 8}, "structure": {"method": "A learned potential's quench, last relaxed in r²SCAN+rVV10 by our DFT code.", "cubic_cell_side_angstrom": 10.572, "positions_angstrom": {"Al": [[5.26, 0.19, 0.56], [3.1, 8.99, 3.15], [7.51, 10.41, 1.93], [4.63, 3.63, 5.22], [7.66, 10.49, 9.3], [2.99, 0.46, 5.48], [10.56, 0.35, 3.91], [2.7, 2.62, 7.6]], "Hf": [[9.66, 8.0, 3.44], [2.09, 6.38, 8.52], [9.7, 7.87, 9.31], [0.85, 5.38, 1.02], [3.8, 9.81, 8.1], [6.17, 3.52, 1.49], [0.91, 8.59, 6.06], [3.46, 8.11, 0.29], [0.56, 4.5, 6.63], [6.06, 7.61, 2.15], [6.34, 7.21, 8.9], [8.6, 4.47, 9.39], [1.79, 2.96, 4.08], [9.48, 2.53, 1.46], [7.89, 2.54, 4.49], [1.79, 6.11, 4.2], [4.95, 1.27, 3.31], [7.21, 6.05, 5.12]], "O": [[0.1, 9.77, 2.53], [7.0, 1.01, 3.26], [6.53, 4.82, 8.54], [5.62, 4.99, 6.02], [7.1, 7.25, 6.88], [7.9, 8.65, 2.23], [5.9, 6.6, 3.81], [0.23, 6.11, 9.71], [6.86, 5.63, 1.49], [3.17, 2.56, 2.51], [9.24, 0.5, 8.82], [10.07, 9.52, 4.81], [10.33, 3.03, 10.16], [8.59, 6.16, 3.37], [0.98, 1.05, 0.72], [0.48, 6.76, 2.4], [2.06, 8.14, 4.23], [8.09, 3.65, 2.62], [6.54, 0.75, 8.19], [5.71, 3.29, 3.59], [1.88, 4.37, 8.18], [8.5, 1.14, 6.35], [4.37, 6.08, 8.26], [8.99, 0.7, 1.5], [1.58, 0.87, 4.36], [1.83, 6.26, 6.39], [0.55, 4.54, 4.59], [2.15, 3.57, 0.29], [6.6, 9.94, 5.95], [2.77, 8.29, 8.92], [9.68, 1.85, 3.83], [4.01, 7.75, 2.3], [7.79, 8.73, 9.37], [0.43, 7.75, 7.85], [3.54, 1.02, 7.12], [6.24, 2.01, 5.73], [1.5, 2.78, 6.23], [9.49, 4.26, 7.68], [7.68, 3.16, 0.16], [8.13, 4.3, 5.24], [5.55, 9.85, 2.07], [2.33, 9.45, 1.52], [2.76, 9.38, 6.34], [4.26, 3.5, 7.28], [0.51, 3.45, 2.24], [5.4, 8.75, 8.08], [3.89, 10.26, 4.05], [5.16, 1.77, 1.29], [0.16, 9.04, 10.57], [2.5, 6.39, 0.06], [2.46, 5.09, 2.36], [3.77, 2.06, 4.85], [6.93, 0.18, 0.24], [5.42, 7.55, 0.14], [4.54, 4.39, 0.91], [4.04, 10.12, 10.13], [8.85, 9.22, 7.1], [2.0, 1.77, 8.98], [8.0, 8.03, 4.8], [3.14, 4.5, 4.68], [10.52, 7.04, 5.0], [0.49, 10.54, 6.89], [8.24, 6.41, 9.44], [9.34, 5.07, 0.93]], "Si": [[7.59, 8.68, 6.21], [5.17, 4.81, 7.62], [9.55, 0.18, 7.28], [6.84, 0.84, 6.64], [1.24, 2.32, 10.24], [8.29, 5.24, 2.13], [3.17, 3.86, 1.55], [0.82, 10.02, 1.09]]}}, "density": {"method": "The volume that VASP's r²SCAN+rVV10 gave after the learned potential's quench.", "known_error": "It was 4% from the measured density (root mean square) in 45 oxide glasses and dense films.", "g_per_cm3": 6.57}, "thermal_conductivity": {"method": "Calculated by the harmonic theory of Allen and Feldman, in r²SCAN+rVV10 without spin, by our plane-wave PAW DFT code. That relaxed the cell's atoms again at its volume, to 0.003 eV/Å, and found its force constants by perturbation theory, at 500 eV and Γ. They were interpolated to 4×4×4 wavevectors, with the long-ranged forces of the Born charges. A mode's diffusivity sums its couplings to the others by the heat flux, and we gave that sum's delta function a Gaussian's standard deviation of 1.3 meV, which is four spacings of the lower half of the modes. The modes have Bose–Einstein statistics, and the structure is frozen at every temperature. Anharmonicity, the long free paths of sound waves, any electrons' heat and a film's interfaces are left out.", "known_error": "It usually reads low, and it failed its check on films. For about 55 bulk oxide glasses at room temperature, it gave a median 0.8 of the measured value, and 0.65 to 1.1 for eight in ten. About a quarter of those were measured as diffusivities, which we multiplied by our own heat capacities. For 19 oxide and nitride films the median was 0.8 too, but that range was 0.5 to 1.6, and it predicted the changes between one laboratory's films no better than assuming none. In–Zn and In–Ga–Zn oxides read 0.45 to 0.75, and no oxide of Hf or Zr could be checked. Other temperatures are nearly unchecked, and the cold values can be much lower still, as Si₃N₄'s was at 100 K.", "at_300_k_w_per_m_k": 0.75, "along_x_y_and_z_at_300_k_w_per_m_k": [0.778, 0.68, 0.793], "by_temperature_w_per_m_k": {"100 K": 0.341, "150 K": 0.487, "200 K": 0.602, "250 K": 0.687, "300 K": 0.75, "400 K": 0.833, "500 K": 0.881, "600 K": 0.911}}, "dielectric_response": {"method": "Perturbation theory in r²SCAN+rVV10 by our DFT code, on a shifted 2×2×2 mesh, with the ions' part from the harmonic modes at Γ. One soft mode can dominate that part in a cell.", "known_error": "These weren't themselves checked against measurements. In 356 oxide cells both constants were a median 2% above those of a method in VASP, whose static constant erred by about 25% against measured oxides. That one was 1.6 to 1.8 times too high for five of nine films with much La or Zr, and only 0.4 to 0.6 of the four highest measured constants, those of Nb₂O₅, SrTa₂O₆, LaLuO₃ and a bismuth borate.", "electronic_dielectric_constant": 3.54, "static_dielectric_constant": 14.5, "mean_born_charges_e": {"Al": 2.98, "Hf": 4.69, "O": -2.11, "Si": 3.35}}, "run_times": ["r²SCAN+rVV10 relaxation, perturbation theory with a field and Allen–Feldman sums in our DFT code (98 atoms): 548 s on 16 vCPUs (AMD EPYC)."]}